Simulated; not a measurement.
{"formula": "BaSe", "space_group": "Fm-3m", "property": "effective masses", "method": {"name": "r²SCAN+rVV10 without spin–orbit coupling or phonons, as the bare bands' conductivity masses, averaged over each edge's carriers at 300 K", "program": "The DFT code and BoltzTraP2 26.3.1", "known_error": "In our tests against HSE06 with spin–orbit coupling, r²SCAN's mean masses were 8% off for the electrons of 12 semiconductors and 13% off for the holes of nine, which were mostly too light."}, "notes": ["The distance to the next band is the least at one k-point, among the states within 0.1 eV of the edge.", "Spin–orbit coupling splits a degenerate valence top, and in our tests on nine cubic crystals made the holes' density-of-states mass 1.8 times lighter.", "The remaining notes are on the crystal's structure and ground state.", "The gap in r²SCAN+rVV10 is typically 20 to 30% too narrow, by our tests."], "values": {"electron_mass_mₑ": 0.42, "electron_density_of_states_mass_mₑ": 1.0, "effective_density_of_conduction_states_at_300_K_per_cm3": 2.6e+19, "conduction_bottom_at": "X", "distance_to_the_next_conduction_band_eV": 3.38, "hole_mass_mₑ": 0.78, "hole_density_of_states_mass_mₑ": 2.3, "effective_density_of_valence_states_at_300_K_per_cm3": 8.5e+19, "valence_top_at": "Γ", "distance_to_the_next_valence_band_eV": 0.0}, "structure": {"cell": {"a": 6.608}, "sites": [["Ba", "4a", 0, 0, 0], ["Se", "4b", 0.5, 0.5, 0.5]], "relaxed_in": "r²SCAN+rVV10", "starting_structure": "a measured one from the Crystallography Open Database"}, "ground_state": {"method": "r²SCAN+rVV10", "program": "dft", "energy_above_hull_meV_per_atom": 0, "magnetic_order": "none"}, "notes_on_the_results": {"notes": ["Three bands meet at the valence top."]}, "run_times": {"this_property": ["r²SCAN+rVV10 single point with band energies, 6 runs (2 atoms, 5×5×5 k-mesh): from 5 s (bands at 35 k-points) to 10 s (bands at 320 k-points) on 4 vCPUs (Intel Xeon), summing to 45 s.", "BoltzTraP2, band interpolation and Boltzmann transport (2 atoms, 4 bands, 528 irreducible k-points): 32 s on 4 vCPUs (Intel Xeon).", "Together these used 5.1 vCPU-minutes."]}}